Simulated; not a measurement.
{"formula": "ThHfFe2H6", "space_group": "R-3m", "property": "band gap", "method": {"name": "HSE06, without phonons or spin–orbit coupling, but for the values that name the coupling", "program": "dft", "known_error": "In our tests on eight compounds of Cr, Fe, Co or Ni without moments, HSE06's gap was always wider than the measured one, by 0.5 to 2.3 eV, about as much as it lay above plain r²SCAN's."}, "notes": ["If this gap lies between the filled and the empty d levels of Fe, HSE06 may overstate it, since in pyrite it sets such levels over 1 eV farther apart than GW does (Zhang and Jiang, 2021, Front. Chem. 9, 747972).", "The change that spin–orbit coupling makes to the gap is from HSE06 made self-consistent with it.", "Coordinates of k are in the reciprocal axes of the conventional cell.", "The remaining notes are on the crystal's structure and ground state.", "r²SCAN puts the magnetic metals Cr, Fe and Co too low in energy beside many of their compounds, so this crystal's energy above the hull may be too high."], "structure": {"cell": {"a": 4.409, "c": 16.176}, "sites": [["Th", "3a", 0, 0, 0], ["Hf", "3b", 0, 0, 0.5], ["Fe", "6c", 0, 0, 0.2126], ["H", "18h", 0.1636, 0.8364, 0.3976]], "relaxed_in": "r²SCAN", "starting_structure": "a calculated one from the Alexandria database"}, "values": {"band_gap_eV": 1.42, "gap_type": "direct", "valence_top_at": "zone-boundary point k = (0, 0.5, 1)", "conduction_bottom_at": "zone-boundary point k = (0, 0.5, 1)", "least_direct_gap_eV": 1.42, "band_gap_with_spin_orbit_eV": 1.38, "least_direct_gap_with_spin_orbit_eV": 1.38}, "ground_state": {"method": "r²SCAN", "program": "dft", "energy_above_hull_meV_per_atom": 58, "band_gap_eV": 0.85, "band_gap_with_spin_orbit_eV": 0.83, "magnetic_order": "none"}, "run_times": {"this_property": ["HSE06 single point with band energies, 2 runs (10 atoms): 9 s (49 k-points, bands at 2 k-points) and 31 s (196 k-points, bands at 5 k-points) on 16 vCPUs (Intel Xeon).", "HSE06+SOC single point with band energies (10 atoms, 49 k-points, bands at 2 k-points): 93 s on 16 vCPUs (Intel Xeon).", "Together these used 35 vCPU-minutes."]}}